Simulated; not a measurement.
{"formula": "Li2MgPb", "space_group": "Fm-3m", "property": "plasma frequency and Fermi velocity", "method": {"name": "r²SCAN", "program": "The DFT code and BoltzTraP2 26.3.1", "known_error": "In our tests on 28 metals, its plasma frequencies missed the measured ones by 13% in the median and were mostly too high, most of all in the magnets Fe and FeSn, at 1.7 and 2.6 times the measured."}, "notes": ["BoltzTraP2 interpolated the bands from 220 irreducible k-points. The sums over the Fermi surface are at 300 K, without spin–orbit coupling. The plasma frequency is Drude's, unscreened. All electrons are taken to have one mean free path λ, which isn't calculated. Correlations that make electrons heavier are left out.", "The remaining notes are on the crystal's structure and ground state.", "A real form can lie above another if it is made at high pressure or temperature. DFT can also misrank two forms, as r²SCAN puts rutile above anatase, and hcp Co above bcc."], "values": {"plasma_frequency_eV": 5.0, "rms_fermi_velocity_1e5_m_per_s": 9.32, "resistivity_times_mean_free_path_1e-16_ohm_m2": 18.9}, "structure": {"cell": {"a": 6.766}, "sites": [["Li", "8c", 0.25, 0.25, 0.25], ["Mg", "4a", 0, 0, 0], ["Pb", "4b", 0.5, 0.5, 0.5]], "relaxed_in": "r²SCAN", "starting_structure": "a measured one from the Crystallography Open Database"}, "ground_state": {"method": "r²SCAN", "program": "dft", "energy_above_hull_meV_per_atom": 34, "magnetic_order": "none"}, "notes_on_the_results": {"notes": ["On their own k-mesh, these sums have 0.21 states per eV and atom at the Fermi level.", "The remaining notes are on the crystal's structure and ground state.", "The crystal lies 34 meV per atom above another structure of this formula, one built by analogy with a form of Li₂MgSi, in space group P-43m."]}, "run_times": {"this_property": ["r²SCAN single point with band energies, 5 runs (4 atoms, 8×8×8 k-mesh): from 6 s (bands at 45 k-points) to 13 s (bands at 320 k-points) on 4 vCPUs (AMD EPYC), summing to 48 s.", "BoltzTraP2, band interpolation and Boltzmann transport, 3 runs (4 atoms, 4 bands): from 8 s (104 irreducible k-points) to 12 s (220 irreducible k-points) on 4 vCPUs (AMD EPYC), summing to 29 s.", "Together these used 5.1 vCPU-minutes."]}}